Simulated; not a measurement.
{"formula": "RbPbCuBr4", "space_group": "P2_1/m", "property": "relaxed structure and formation energy", "method": {"name": "r²SCAN+rVV10", "program": "dft"}, "notes": ["A learned potential took the relaxation's first steps, and DFT finished it. No distortion of lower symmetry was looked for, except any that an order of spins or orbitals brings, so the crystal may be unstable against one.", "The values with spin–orbit coupling rest on a further run, with no atom moved. All the others leave it out. In our tests on four compounds of Pb, formation energies lay 0.12 eV per atom below measured enthalpies on average without the coupling, and 0.03 below with it.", "The hull is built from a list of measured and predicted phases of these elements, in the same method. Most of those were relaxed by a learned potential and then loosely by DFT, which in a few left the potential's cell as it was.", "In our tests the cohesive energies of 22 transition metals missed by 0.4 eV per atom on average, and a compound carries its elements' errors in proportion.", "Without spin–orbit coupling, which lowers free atoms of Tl, Pb, Bi and Po, the cohesive energy is too high.", "A label such as Br1 counts that element's sites, in the structure's order.", "The formation energy is relative to bcc Rb, fcc Pb, fcc Cu and solid Br₂.", "Our list of phases has no other structure of this formula, so none was compared.", "r²SCAN binds monovalent Cu in halides too weakly against divalent Cu and the metal, by 0.3 to 0.5 eV for each Cu atom in our tests against measurement. So it makes the real CuCl, CuBr and CuI unstable, and halides with less Cu too stable.", "r²SCAN+rVV10 puts Cu's and Ag's filled d levels too high, so such a compound's gap is typically 1 to 2 eV too narrow, and can close.", "With spin–orbit coupling a gap in r²SCAN+rVV10 is usually too narrow, so it needn't be nearer the real one than the gap without."], "structure": {"cell": {"a": 6.613, "b": 7.28, "c": 9.432, "beta": 111.01}, "sites": [["Rb", "2e", 0.2697, 0.25, 0.4463], ["Pb", "2e", 0.2664, 0.25, 0.9441], ["Cu", "2e", 0.7377, 0.25, 0.8209], ["Br", "2e", 0.889, 0.25, 0.6262], ["Br", "2e", 0.9314, 0.25, 0.0896], ["Br", "4f", 0.4768, 0.5086, 0.7773]], "relaxed_in": "r²SCAN+rVV10", "before_relaxation": {"source": "a calculated one from the Alexandria database", "space_group": "P2_1/m", "cell": {"a": 6.846, "b": 7.688, "c": 9.495, "beta": 109.53}, "sites": [["Rb", "2e", 0.2452, 0.25, 0.4406], ["Pb", "2e", 0.2823, 0.25, 0.9479], ["Cu", "2e", 0.697, 0.25, 0.8214], ["Br", "2e", 0.9144, 0.25, 0.6544], ["Br", "2e", 0.9428, 0.25, 0.0791], ["Br", "4f", 0.478, 0.5097, 0.7752]]}}, "values": {"formation_energy_eV_per_atom": -1.118, "energy_above_hull_meV_per_atom": 25, "cohesive_energy_eV_per_atom": 3.12, "band_gap_eV": 2.34, "gap_is_direct": false, "least_direct_gap_eV": 2.44, "density_g_per_cm3": 5.3, "volume_Å3_per_atom": 30.28, "magnetic_order": "none", "formation_energy_with_spin_orbit_eV_per_atom": -1.075, "band_gap_with_spin_orbit_eV": 1.79, "least_direct_gap_with_spin_orbit_eV": 1.83, "dimensions_of_bonding": 3, "is_polar": false, "nearest_neighbours_Å": {"Cu–Br": 2.39, "Pb–Br": 3.0, "Rb–Br": 3.31}, "neighbours": {"Rb": "9 Br at 3.31 to 3.83 Å and 1 Cu at 3.77 Å", "Pb": "6 Br at 3.00 to 3.14 Å and 1 Cu at 3.26 Å [PbBr₆ trigonal prism]", "Cu": "4 Br (2 at 2.39 and 2 at 2.49 Å) and 1 Pb at 3.26 Å [CuBr₄ tetrahedron, angles 98 to 127°]", "Br1": "1 Cu at 2.39 Å, 1 Pb at 3.14 Å and 4 Rb (1 at 3.50, 2 at 3.78 and 1 at 3.83 Å)", "Br2": "1 Cu at 2.39 Å, 1 Pb at 3.00 Å and 1 Rb at 3.31 Å", "Br3": "1 Cu at 2.49 Å, 2 Pb at 3.09 and 3.11 Å and 2 Rb at 3.48 and 3.59 Å"}, "lowest_mixture_of_other_formulas": [{"formula": "RbPb2Br5", "space_group": "I4/mcm", "share_of_atoms": 0.49, "formation_energy_eV_per_atom": -1.324, "structure_is_from": "the Materials Project"}, {"formula": "Cu3Br4", "space_group": "P-43m", "share_of_atoms": 0.25, "formation_energy_eV_per_atom": -0.405, "structure_is_from": "OQMD"}, {"formula": "Rb4PbBr6", "space_group": "R-3c", "share_of_atoms": 0.225, "formation_energy_eV_per_atom": -1.75, "structure_is_from": "the Materials Project"}, {"formula": "Cu", "share_of_atoms": 0.036}], "energy_above_that_mixture_meV_per_atom": 25}, "notes_on_the_results": {"notes": ["Through its 6 Br, Pb shares edges with 2 Pb and 2 Cu, and corners with 2 Cu. Through its 4 Br, Cu shares edges with 2 Pb, and corners with 2 Pb. That count leaves out Rb.", "No moments survive from a start with parallel spins.", "The band gap is indirect, from the zone-boundary point k = (0.5, 0, 0) to a point near k = (0.18, 0.4, 0.09). The least direct gap lies at a point near k = (0.04, 0.4, 0.14). Here k is in the reciprocal axes of the conventional cell."], "on_the_method": {"known_error": "On compounds with a large volume per atom in our tests, it missed measured formation enthalpies by 0.06 eV per atom and volumes by 1.7% on average. Its competing phases and elements may have used any of our builds. Put on one zero, their energies agreed within 0.13 meV per atom in nine of ten, but about one magnetic run in fifty ended in another state."}}, "run_times": {"relaxation_and_ground_state": ["The learned potential PET-MAD, first guess at the structure, which DFT may not use (14 atoms): 13 s on 4 vCPUs (AMD EPYC).", "r²SCAN+rVV10 single point, 2 runs (14 atoms): 24 s (24 k-points, spin-polarised) and 29 s (20 k-points) on 4 vCPUs (Intel Xeon).", "r²SCAN+rVV10 single point (14 atoms, 96 k-points): 12 s on 16 vCPUs (Intel Xeon).", "r²SCAN+rVV10 relaxation (14 atoms, 24 k-points, 9 steps): 16 s on 16 vCPUs (Intel Xeon).", "r²SCAN+rVV10 single point with band energies, 5 runs (14 atoms, 24 k-points): from 8 s (bands at 17 k-points) to 19 s (bands at 66 k-points) on 16 vCPUs (Intel Xeon), summing to 67 s.", "r²SCAN+rVV10+SOC single point with band energies, 2 runs (14 atoms, 20 k-points): 23 s (bands at 16 k-points) and 26 s (with a search for the band edges over many further k-points) on 16 vCPUs (Intel Xeon).", "Together these used 43 vCPU-minutes."]}}